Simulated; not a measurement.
{"formula": "Ti2MnPt", "space_group": "P4/mmm", "property": "magnetic ground state among collinear orders", "method": {"name": "r²SCAN", "program": "dft", "known_error": "On metals of V to Ni other than oxides and halides in our tests, it told rightly whether a magnet has a net moment or is an antiferromagnet in 82 of 96, made strong magnets' net moments 14% too large on average, and gave moments to 13 of 22 that have no magnetic order. Its competing phases and elements may have used any of our builds. Put on one zero, their energies agreed within 0.13 meV per atom in nine of ten, but about one magnetic run in fifty ended in another state."}, "notes": ["The values leave out spin–orbit coupling."], "caution": "Some of these results are doubtful; see the notes after them.", "values": {"magnetic_order": "none", "kind_of_order_is_decided_in_this_method": true, "net_moment_μB_per_formula_unit": 0.0}, "structure": {"cell": {"a": 3.076, "c": 6.031}, "sites": [["Ti", "2g", 0, 0, 0.232], ["Mn", "1c", 0.5, 0.5, 0], ["Pt", "1d", 0.5, 0.5, 0.5]], "relaxed_in": "r²SCAN", "starting_structure": "a calculated one from the Open Quantum Materials Database"}, "ground_state": {"method": "r²SCAN", "program": "dft", "energy_above_hull_meV_per_atom": 21}, "notes_on_the_results": {"notes": ["Learned potentials relaxed some other structures of this formula and put them higher, and DFT didn't calculate them, so one may still be lower.", "This is the lowest state found from 12 collinear starts. With the two compared states relaxed and with the full k-points, this state lies 129 meV per Mn below the state whose large Mn spins are parallel."]}}